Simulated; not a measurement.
{"formula": "NiTh5Se4", "space_group": "I4/m", "property": "relaxed structure and formation energy", "method": {"name": "r²SCAN+rVV10", "program": "our DFT code"}, "notes": ["A learned potential took the relaxation's first steps, and DFT finished it. No distortion of lower symmetry was looked for, except any that an order of spins or orbitals brings, so the crystal may be unstable against one.", "The values with spin–orbit coupling rest on a further run, with no atom moved. All the others leave it out. In our tests on ThN and ThTe, the coupling raised the formation energy by 0.01 eV per atom in our DFT code, but by 0.06 and 0.03 in VASP.", "The hull is built from a list of measured and predicted phases of these elements, in the same method. Most of those were relaxed by a learned potential and then loosely by DFT, which in a few left the potential's cell as it was.", "In our tests the cohesive energies of 22 transition metals missed by 0.4 eV per atom on average, and a compound carries its elements' errors in proportion.", "In our tests the cohesive energies of Th to Cm missed by up to 1 eV per atom.", "The states at the Fermi level are averaged over about 0.1 eV.", "A label such as Th1 counts that element's sites, in the structure's order.", "The formation energy is relative to ferromagnetic fcc Ni, fcc Th and trigonal Se.", "Our list of phases has no other structure of this formula, so none was compared.", "Thorium has no stable isotope, so this crystal is radioactive."], "structure": {"cell": {"a": 9.371, "c": 5.908}, "sites": [["Ni", "2a", 0, 0, 0], ["Th", "2b", 0, 0, 0.5], ["Th", "8h", 0.0994, 0.2804, 0], ["Se", "8h", 0.1931, 0.5917, 0]], "relaxed_in": "r²SCAN+rVV10", "before_relaxation": {"source": "a calculated one from the Alexandria database", "space_group": "I4/m", "cell": {"a": 9.392, "c": 5.933}, "sites": [["Ni", "2a", 0, 0, 0], ["Th", "2b", 0, 0, 0.5], ["Th", "8h", 0.0994, 0.2834, 0], ["Se", "8h", 0.1945, 0.5928, 0]]}}, "values": {"formation_energy_eV_per_atom": -1.492, "energy_above_hull_meV_per_atom": 0, "cohesive_energy_eV_per_atom": 6.24, "band_gap_eV": 0.0, "states_at_fermi_level_per_eV_per_atom": 0.65, "unenhanced_sommerfeld_coefficient_mJ_per_K2_per_mol_of_atoms": 1.52, "density_g_per_cm3": 9.83, "volume_Å3_per_atom": 25.94, "magnetic_order": "none", "formation_energy_with_spin_orbit_eV_per_atom": -1.491, "band_gap_with_spin_orbit_eV": 0.0, "states_at_fermi_level_with_spin_orbit_per_eV_per_atom": 0.64, "dimensions_of_bonding": 3, "is_polar": false, "nearest_neighbours_Å": {"Ni–Th": 2.79, "Th–Se": 2.97}, "neighbours": {"Ni": "6 Th (4 at 2.79 and 2 at 2.95 Å) [octahedron]", "Th1": "2 Ni at 2.95 Å and 4 Se at 3.00 Å", "Th2": "1 Ni at 2.79 Å, 5 Se at 2.97 to 3.05 Å and 2 Th at 3.94 Å", "Se": "6 Th at 2.97 to 3.05 Å"}, "lowest_mixture_of_other_formulas": [{"formula": "NiTh6Se5", "space_group": "C2/m", "share_of_atoms": 0.8, "formation_energy_eV_per_atom": -1.536, "structure_is_from": "Alexandria"}, {"formula": "NiTh3Se2", "space_group": "C2/m", "share_of_atoms": 0.2, "formation_energy_eV_per_atom": -1.309, "structure_is_from": "Alexandria"}], "energy_above_that_mixture_meV_per_atom": -2}, "notes_on_the_results": {"notes": ["Through its 4 Se, Th1 shares edges with 4 Th, and corners with 12 Th (Th–Se–Th 86 to 173°). Through its 5 Se, Th2 shares edges with 8 Th, and corners with 9 Th (Th–Se–Th 82 to 179°). That count leaves out Ni.", "The relaxed crystal is itself among the listed phases, one from Alexandria.", "No lower state came from starting with parallel or opposed spins."], "on_the_method": {"known_error": "On compounds with a large volume per atom in our tests, it missed measured formation enthalpies by 0.06 eV per atom and volumes by 1.7% on average. Its competing phases and elements may have used any of our builds. Put on one zero, their energies agreed within 0.13 meV per atom in nine of ten, but about one magnetic run in fifty ended in another state."}}, "run_times": {"relaxation_and_ground_state": ["The learned potential PET-OMat, first guess at the structure, which DFT may not use (10 atoms): 9 s on 4 vCPUs (AMD EPYC).", "Our DFT code, r²SCAN+rVV10 single point, 3 runs (10 atoms): from 16 s (160 k-points, light settings) to 26 s (192 k-points, light settings) on 4 vCPUs (Intel Xeon), summing to 61 s.", "Our DFT code, r²SCAN+rVV10 single point, 10 runs: from 5 s (10 atoms, 160 k-points, spin-polarised, light settings) to 60 s (20 atoms, 96 k-points, spin-polarised, light settings) on 16 vCPUs, summing to 3.7 min.", "Our DFT code, r²SCAN+rVV10 relaxation (10 atoms, 160 k-points, 5 steps): 50 s on 16 vCPUs (Intel Xeon).", "Our DFT code, r²SCAN+rVV10 single point with band energies (10 atoms, 180 k-points, bands at 125 k-points): 18 s on 16 vCPUs (Intel Xeon).", "Our DFT code, r²SCAN+rVV10 single point with density of states (10 atoms, 81 k-points, 648-point k-mesh for the density of states): 8 s on 16 vCPUs (Intel Xeon).", "Our DFT code, r²SCAN+rVV10+SOC single point with density of states (10 atoms, 81 k-points, 648-point k-mesh for the density of states): 41 s on 16 vCPUs (Intel Xeon).", "Together these used 96 vCPU-minutes."]}}